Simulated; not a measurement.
{"title": "BH₃(g) → BH₂* + H*, at the two atoms of one dimer (bare Ge and bare Ge) on Si₀.₅Ge₀.₅(001)-2×1, strained to the lattice of Si (−2.0%)", "sort": "dissociative adsorption", "process": "epitaxy on Si₀.₅Ge₀.₅ from the vapour, or its doping, pretreatment or contamination", "equation": "BH₃(g) → BH₂* + H*", "surface": "Si₀.₅Ge₀.₅(001)-2×1, strained to the lattice of Si (−2.0%): rows of dimers, eight to a cell. It is clean. The site is the two atoms of one dimer (Ge and Ge), which are bare. In the equation, * marks a group on the surface.", "molecules": ["borane"], "series": [{"series": "dissociative adsorption, as the crystal changes (reaction: BH₃(g) → BH₂* + H*; face: (001)-2×1; cover of the other sites: none; strain: that of growth on Si; at the two atoms of one dimer (bare Ge and bare Ge))", "what_changes": "the crystal", "here": "Si₀.₅Ge₀.₅"}, {"series": "dissociative adsorption, as the site's atoms change (reaction: BH₃(g) → BH₂* + H*; crystal: Si₀.₅Ge₀.₅; face: (001)-2×1; cover of the other sites: none; site: the two atoms of one dimer; strain: that of growth on Si)", "what_changes": "the site's atoms", "here": "at the two atoms of one dimer (bare Ge and bare Ge)"}, {"series": "dissociative adsorption, as the reaction changes (crystal: Si₀.₅Ge₀.₅; face: (001)-2×1; cover of the other sites: none; strain: that of growth on Si; at the two atoms of one dimer (bare Ge and bare Ge))", "what_changes": "the reaction", "here": "BH₃(g) → BH₂* + H*"}], "method": {"slab": "The slab has 7 atomic layers, and was built, before its strain, at the weighted mean of the r²SCAN+rVV10 lattice constants of Si and Ge. Its atoms are in one fixed random arrangement, apart from the site's, and other arrangements would give other values. Its lowest two layers are held, as is the underside's ending of H. The top's reconstruction and cover were chosen, and weren't tested against others. For this record DFT relaxed all but the 64 held atoms of the slab's 144 (Ge₅₇Si₅₅H₃₂), in a periodic cell of 15.37 by 15.37 Å at 90° (2.36 nm²) that is 25 Å high.", "dft": "Plane-wave PAW DFT in our DFT code, with a cutoff of 510 eV (around which the plane waves fade out), the single k-point (0.25, 0.25), Gaussian smearing of 0.02 eV and a dipole correction. Each gas is one molecule in a box, at the same cutoff. Structures were converged on r²SCAN+rVV10's own forces, to 0.03 eV/Å unless a doubt says otherwise, by our optimiser, in which a learned potential only chooses the next point. Each energy is then a single point with a search for lower electronic states, magnetic ones included. The values in HSE06-D3(BJ), rev-vdW-DF2 and RPBE are such single points on r²SCAN+rVV10's structures, and not those methods' own minima or saddles. RPBE has no dispersion term, so can put a state that dispersion binds, as it does a large adsorbed molecule, far too high.", "search": "Paths were searched with the potential PET-MAD (PET-MAD-S 1.6, learned from r²SCAN without spin), with D3(BJ) added. From 2 choices of reacting atoms it relaxed 212 poses with the bonds half made, tried to climb from 23 of them to saddles, and drove the bonds from 20 other starts, and found 15 paths, repeats included. Some of those tries were on this slab with its other bare atoms of group IV capped by H, since the potential can let them catch the fragments. A saddle from there was only a first guess on the bare slab. 2 of the lowest paths were then tried in DFT. The record gives one that runs downhill from the gas if there is one, and otherwise the lowest, preferring those without side reactions. Each saddle has a negative curvature in DFT, and was followed down on both sides. A lower path, or another reaction altogether, may exist. Any barrier between the gas and the path's start wasn't searched for in DFT.", "zero_point_terms": "They are harmonic, from the vibrations of 10 atoms at and around the reacting bonds, with all the others held. Each is for r²SCAN+rVV10's own states, and needn't suit a method whose value is between others.", "warnings": "The optimiser's points go through the program's interface for dynamics, which can warn of a trajectory's energy whenever the search jumps to an unrelated structure. A real change of electronic state at a given structure shows against its single point, and is then listed as a doubt."}, "known_errors": ["This sort of step missed our check against measurements. Against 3 measured activation energies of hydrides' and HCl's sticking on Si(001) and Ge(001), with zero-point terms added and the lowest of our mechanisms for each, r²SCAN+rVV10 was off by 0.33 eV on average (98% of their mean size), and too low in each. On the same structures the error was 0.26 eV (77%) in HSE06-D3(BJ), 0.21 eV (62%) in rev-vdW-DF2, 0.19 eV (57%) in RPBE. An apparent activation energy of sticking is only a rough measure of the saddle's energy from the gas.", "In 94 random steps of this kind, a second search with two to four times the tries found a path more than 0.1 eV lower, or one with no barrier, in 6, where barriers averaged 1.0 eV. Six slower ones hadn't ended, and neither search can find a mechanism that wasn't among its routes.", "On our structures, mostly of non-metals, VASP's single points repeated 133 of r²SCAN+rVV10's barriers to 0.008 eV on average (1% of their mean size), and 159 reaction energies to 0.012 eV (1%). A finer k-mesh moved such values by under 0.01 eV on average (under 1%), and by 0.17 eV at most.", "Energies are electronic ones, extrapolated to no smearing, with no zero-point, thermal or entropy terms and no spin–orbit coupling. They hold for this slab and coverage, and the slab's size wasn't varied for this case."], "doubts": ["Some of these results are doubtful; see the notes after them."], "reacting_bonds": {"site_and_mechanism": "BH₂ goes to a surface Ge atom and H to the other", "bonds_to_form": ["B145–Ge11", "H146–Ge12"], "bonds_to_break": ["B145–H146"]}, "outcome": "One saddle was found on the path.", "values": [{"quantity": "barrier", "definition": "The energy of the saddle less that of the path's start.", "eV": {"r²SCAN+rVV10": 0.13, "HSE06-D3(BJ)": 0.13, "rev-vdW-DF2": 0.19, "RPBE": 0.2}, "agreement": "The slab's 3 methods with dispersion span 0.06 eV, or 46% of r²SCAN+rVV10's value.", "zero_point_term_to_add_eV": {"r²SCAN+rVV10": -0.05}}, {"quantity": "saddle's energy from the gas", "definition": "The energy of the saddle less that of the reactants apart. It's negative where the saddle lies below the gas's level.", "eV": {"r²SCAN+rVV10": -1.33, "HSE06-D3(BJ)": -1.29, "rev-vdW-DF2": -1.0, "RPBE": -0.66}, "agreement": "The slab's 3 methods with dispersion agree on the sign, and span 0.33 eV, or 25% of r²SCAN+rVV10's value. RPBE, without dispersion, has the same sign as r²SCAN+rVV10.", "zero_point_term_to_add_eV": {"r²SCAN+rVV10": 0.04}}, {"quantity": "reverse barrier", "definition": "The energy of the saddle less that of the path's end.", "eV": {"r²SCAN+rVV10": 0.1, "HSE06-D3(BJ)": 0.1, "rev-vdW-DF2": 0.14, "RPBE": 0.12}, "agreement": "The slab's 3 methods with dispersion span 0.04 eV.", "zero_point_term_to_add_eV": {"r²SCAN+rVV10": -0.02}}, {"quantity": "adsorption energy", "definition": "The energy of the path's start less that of the reactants apart. It's negative where the gas binds. In that state Ge11–B145 formed already, though none of the step's bonds has parted. Only places near the reacting sites were searched.", "eV": {"r²SCAN+rVV10": -1.46, "HSE06-D3(BJ)": -1.42, "rev-vdW-DF2": -1.19, "RPBE": -0.86}, "agreement": "The slab's 3 methods with dispersion agree on the sign, and span 0.27 eV, or 18% of r²SCAN+rVV10's value. RPBE, without dispersion, has the same sign as r²SCAN+rVV10.", "zero_point_term_to_add_eV": {"r²SCAN+rVV10": 0.09}}, {"quantity": "reaction energy", "definition": "The energy of the path's end less that of the reactants apart. It's negative where the step releases energy. The product is the minimum in which this path ends, and may not be the lowest.", "eV": {"r²SCAN+rVV10": -1.43, "HSE06-D3(BJ)": -1.39, "rev-vdW-DF2": -1.14, "RPBE": -0.78}, "agreement": "The slab's 3 methods with dispersion agree on the sign, and span 0.29 eV, or 20% of r²SCAN+rVV10's value. RPBE, without dispersion, has the same sign as r²SCAN+rVV10.", "zero_point_term_to_add_eV": {"r²SCAN+rVV10": 0.06}}, {"quantity": "reaction energy to the lowest product found", "definition": "The same equation's energy, to the lowest product of a separate search over sites and conformers, which a learned potential proposed and DFT relaxed. No path to that product was calculated. This case's series take this value. Its route or site, before it relaxed: BH₂ goes to a surface Ge atom and H to the other. In it Ge11 is bonded to B145, Si27, Ge12 and Ge23; Ge12 is bonded to H146, Ge28, Ge24 and Ge11; B145 is bonded to H148, H147, Ge11 and Ge23; H146 is bonded to Ge12.", "eV": {"r²SCAN+rVV10": -1.61, "HSE06-D3(BJ)": -1.59, "rev-vdW-DF2": -1.3, "RPBE": -0.91}, "agreement": "The slab's 3 methods with dispersion agree on the sign, and span 0.31 eV, or 19% of r²SCAN+rVV10's value. RPBE, without dispersion, has the same sign as r²SCAN+rVV10."}], "rate_constants": {"about": "log₁₀ of rates in s⁻¹ over one saddle at one site, by harmonic transition-state theory. Each takes its method's energies, and r²SCAN+rVV10's quantum vibrations of the atoms that the zero-point terms cover, with those under 50 cm⁻¹ raised to that. The spread is that of the methods with dispersion. It isn't the whole error, since tunnelling, other paths, anharmonic motion and the other atoms' entropy are left out. None is given where a barrier is too low for the theory, or from a molecule that the method binds by under 3kT. They haven't been checked against measurements, and aren't rates of growth or etching.", "tables": [{"of": "From the path's start over the saddle. The molecule can desorb instead, so this doesn't rank gases by how readily they react.", "rates": [{"celsius": 400, "log10_per_second": {"r²SCAN+rVV10": null, "HSE06-D3(BJ)": 12.2, "rev-vdW-DF2": 11.8, "RPBE": 11.7}}, {"celsius": 600, "log10_per_second": {"r²SCAN+rVV10": null, "HSE06-D3(BJ)": null, "rev-vdW-DF2": 12.1, "RPBE": 12.1}}, {"celsius": 800, "log10_per_second": {"r²SCAN+rVV10": null, "HSE06-D3(BJ)": null, "rev-vdW-DF2": 12.3, "RPBE": 12.3}}, {"celsius": 1000, "log10_per_second": {"r²SCAN+rVV10": null, "HSE06-D3(BJ)": null, "rev-vdW-DF2": 12.5, "RPBE": 12.4}}]}, {"of": "Backwards from the path's end over the saddle.", "rates": [{"celsius": 400, "log10_per_second": {"r²SCAN+rVV10": 12.2, "HSE06-D3(BJ)": 12.2, "rev-vdW-DF2": 11.9, "RPBE": 12.0}, "spread_in_decades": 0.3}, {"celsius": 600, "log10_per_second": {"r²SCAN+rVV10": 12.4, "HSE06-D3(BJ)": null, "rev-vdW-DF2": 12.1, "RPBE": 12.2}}, {"celsius": 800, "log10_per_second": {"r²SCAN+rVV10": null, "HSE06-D3(BJ)": null, "rev-vdW-DF2": 12.3, "RPBE": 12.4}}, {"celsius": 1000, "log10_per_second": {"r²SCAN+rVV10": null, "HSE06-D3(BJ)": null, "rev-vdW-DF2": 12.4, "RPBE": 12.5}}]}]}, "notes": ["Some of this surface's bare mixed dimers have Si up, as a row's tilts were started alternating. ", "HSE06-D3(BJ)'s values are less sure, since the program warned of the surface before the step, the path's start, the saddle and the path's end (dispersion reference change)."], "states": {"about": "All of these are r²SCAN+rVV10's, unless a key names another method. An atom's number is its place in the cell, and a bonded neighbour is any atom within about 1.3 times the sum of the covalent radii, which at a saddle can be a mere contact. Energies count from the surface before the step, with any arriving gas far away. An imaginary wavenumber is from DFT's curvature along a direction that the optimiser's model gave, so its size is a lower limit. Stiff vibrations are the harmonic ones above 1300 cm⁻¹, of the atoms around the reacting bonds alone. Bader's charges are left out where their basins were doubtful, and on a slab with covalent bonds between like atoms, where their signs can mislead. Löwdin's are on another scale, and are too positive by the electrons that their orbitals miss, as their mean shows. A slab's gap and edges are those of the whole thin slab at its k-points, surface states and underside included, so they aren't the material's own. Those points omit Γ, so they can overstate even the slab's gap, and serve only to compare states. Where a molecule has no bound empty level, its LUMO is a state of its box. The dipole is the whole cell's, and is positive where its positive end is on top.", "in_order": [{"state": "the surface before the step", "is": "a minimum", "bonded_neighbours_Å": {"Ge11": "Si27 2.46, Ge23 2.50, Ge12 2.51", "Ge12": "Ge24 2.40, Ge28 2.41, Ge11 2.51"}, "loewdin_charges_e": {"Ge11": -0.11, "Ge12": 0.21, "mean of all atoms": 0.03}, "gap_eV": {"r²SCAN+rVV10": 0.77, "HSE06-D3(BJ)": 1.16}, "band_edges_from_the_vacuum_eV": {"r²SCAN+rVV10": {"highest_filled": -5.24, "lowest_empty": -4.47}, "HSE06-D3(BJ)": {"highest_filled": -5.38, "lowest_empty": -4.22}}, "dipole_e_Å": -0.21}, {"state": "the arriving gas", "is": "a molecule of BH₃", "lengths_Å": {"B145–H146": 1.19}, "stiff_vibrations_per_cm": [2560, 2691, 2692], "bonded_neighbours_Å": {"B145": "H147 1.19, H148 1.19, H146 1.19", "H146": "B145 1.19"}, "loewdin_charges_e": {"B145": 0.02, "H146": 0.06, "mean of all atoms": 0.05}, "homo_lumo_gap_eV": {"r²SCAN+rVV10": 6.27, "HSE06-D3(BJ)": 7.17}}, {"state": "the path's start", "is": "a minimum", "energy_eV": -1.46, "lengths_Å": {"B145–Ge11": 2.13, "H146–Ge12": 1.71, "B145–H146": 1.37}, "stiff_vibrations_per_cm": [1462, 1560, 2540, 2644], "bonded_neighbours_Å": {"Ge11": "B145 2.13, Si27 2.39, Ge23 2.44, Ge12 2.54", "Ge12": "H146 1.71, B145 2.32, Ge24 2.42, Ge28 2.42, Ge11 2.54", "B145": "H147 1.19, H148 1.20, H146 1.37, Ge11 2.13, Ge12 2.32", "H146": "B145 1.37, Ge12 1.71"}, "loewdin_charges_e": {"Ge11": 0.08, "Ge12": 0.27, "B145": -0.44, "H146": 0.1, "mean of all atoms": 0.03}, "gap_eV": {"r²SCAN+rVV10": 0.8, "HSE06-D3(BJ)": 1.18}, "dipole_e_Å": -0.3, "other_bonds_since_the_reactants": "Ge12–B145 formed"}, {"state": "the saddle", "is": "a saddle", "energy_eV": -1.33, "lengths_Å": {"B145–Ge11": 2.02, "H146–Ge12": 1.58, "B145–H146": 1.9}, "angles_deg": {"H146–B145–Ge11": 109, "B145–H146–Ge12": 90}, "imaginary_wavenumber_per_cm": 388, "stiff_vibrations_per_cm": [1909, 2570, 2682], "bonded_neighbours_Å": {"Ge11": "B145 2.02, Si27 2.38, Ge23 2.42, Ge12 2.58", "Ge12": "H146 1.58, Ge24 2.42, Ge28 2.42, Ge11 2.58, B145 2.46", "B145": "H147 1.19, H148 1.19, Ge11 2.02, Ge12 2.46", "H146": "Ge12 1.58"}, "loewdin_charges_e": {"Ge11": 0.12, "Ge12": 0.16, "B145": -0.32, "H146": 0.05, "mean of all atoms": 0.03}, "gap_eV": {"r²SCAN+rVV10": 0.8, "HSE06-D3(BJ)": 1.18}, "dipole_e_Å": -0.27}, {"state": "the path's end", "is": "a minimum", "energy_eV": -1.43, "lengths_Å": {"B145–Ge11": 1.97, "H146–Ge12": 1.54, "B145–H146": 2.78}, "stiff_vibrations_per_cm": [2015, 2530, 2630], "bonded_neighbours_Å": {"Ge11": "B145 1.97, Si27 2.38, Ge23 2.42, Ge12 2.95", "Ge12": "H146 1.54, B145 2.25, Ge24 2.41, Ge28 2.42, Ge11 2.95", "B145": "H147 1.20, H148 1.20, Ge11 1.97, Ge12 2.25", "H146": "Ge12 1.54"}, "loewdin_charges_e": {"Ge11": 0.35, "Ge12": 0.22, "B145": -0.51, "H146": 0.0, "mean of all atoms": 0.03}, "gap_eV": {"r²SCAN+rVV10": 0.78, "HSE06-D3(BJ)": 1.17}, "dipole_e_Å": -0.34, "other_bonds_since_the_reactants": "Ge12–B145 formed"}]}, "structures": {"about": "Positions in Å of the reacting groups and the atoms that hold them, with the vacuum along +z. The slab is periodic in its plane, so two bonded atoms may be printed a cell apart. The minima and saddles are r²SCAN+rVV10's.", "the path's start": "Ge11 8.25 7.80 15.52; Ge12 10.74 7.73 15.05; Ge23 7.81 5.84 14.15; Ge24 11.46 5.60 14.15; Si27 7.85 9.63 14.04; Ge28 11.46 9.81 14.03; B145 9.67 7.82 17.10; H146 10.99 7.81 16.73; H147 9.60 6.78 17.69; H148 9.61 8.88 17.65", "the saddle": "Ge11 8.32 7.79 15.43; Ge12 10.89 7.73 15.20; Ge23 7.81 5.81 14.13; Ge24 11.45 5.63 14.15; Si27 7.85 9.65 14.02; Ge28 11.45 9.77 14.03; B145 9.38 7.82 17.15; H146 11.24 7.81 16.74; H147 9.50 6.78 17.71; H148 9.52 8.88 17.67", "the path's end": "Ge11 8.28 7.80 15.43; Ge12 11.22 7.74 15.43; Ge23 7.78 5.82 14.13; Ge24 11.48 5.70 14.17; Si27 7.83 9.66 14.00; Ge28 11.47 9.70 14.03; B145 9.55 7.78 16.93; H146 12.30 7.81 16.53; H147 9.67 6.74 17.50; H148 9.73 8.83 17.48"}, "notes_on_the_results": {"doubts": ["The program warned of the lowest product in HSE06-D3(BJ) (dispersion reference change)."]}, "run_times": ["relaxations with the learned potential PET-MAD and D3(BJ) (144 atoms): 55 s on 8 vCPUs (Intel Xeon).", "r²SCAN+rVV10 relaxation in our DFT code, with the learned potential PET-MAD choosing the steps, 12 runs (144 to 148 atoms): 92 to 507 s each on 16 vCPUs (AMD EPYC, Intel Xeon).", "r²SCAN+rVV10 single point in our DFT code, with a search for lower electronic states, 15 runs (144 to 148 atoms): 229 to 549 s each on 16 vCPUs (AMD EPYC, AMD EPYC 9755, Intel Xeon).", "search for the step's paths with the learned potential PET-MAD and D3(BJ), 2 runs (148 to 162 atoms): 3,236 to 5,110 s each on 16 vCPUs (AMD EPYC).", "r²SCAN+rVV10 relaxation of a molecule in our DFT code, with the learned potential PET-MAD choosing the steps (4 atoms): 18 s on 8 vCPUs (AMD EPYC).", "r²SCAN+rVV10 single point of a molecule in our DFT code, with a search for lower electronic states (4 atoms): 20 s on 8 vCPUs (AMD EPYC).", "r²SCAN+rVV10 search for saddles and their ends in our DFT code, with the learned potential PET-MAD choosing the steps (148 atoms): 1,552 s on 16 vCPUs (AMD EPYC).", "search for the lowest product with the learned potential PET-MAD and D3(BJ) (148 atoms): 446 s on 16 vCPUs (AMD EPYC).", "rev-vdW-DF2 single point in our DFT code, with a search for lower electronic states, 2 runs (144 to 148 atoms): 165 to 225 s each on 16 vCPUs (AMD EPYC, AMD EPYC 9755).", "RPBE single point in our DFT code, with a search for lower electronic states, 2 runs (144 to 148 atoms): 131 to 201 s each on 16 vCPUs (AMD EPYC 9755, Intel Xeon).", "HSE06-D3(BJ) single point in our DFT code, with a search for lower electronic states (148 atoms): 32 s on one H100.", "rev-vdW-DF2 single point of a molecule in our DFT code, with a search for lower electronic states (4 atoms): 9 s on 8 vCPUs (AMD EPYC).", "RPBE single point of a molecule in our DFT code, with a search for lower electronic states (4 atoms): 6 s on 8 vCPUs (AMD EPYC).", "HSE06-D3(BJ) single point of a molecule in our DFT code, with a search for lower electronic states (4 atoms): 12 s on 8 vCPUs (AMD EPYC).", "HSE06-D3(BJ) single point in our DFT code, with a search for lower electronic states (144 atoms): 28 s on one H200.", "rev-vdW-DF2 single points on 3 structures in our DFT code, with a search for lower electronic states (148 atoms): 573 s on 16 vCPUs (Intel Xeon).", "RPBE single points on 3 structures in our DFT code, with a search for lower electronic states (148 atoms): 390 s on 16 vCPUs (AMD EPYC).", "HSE06-D3(BJ) single points on 3 structures in our DFT code, with a search for lower electronic states (148 atoms): 98 s on one H200.", "r²SCAN+rVV10 force constants by finite differences in our DFT code, 4 runs (144 to 148 atoms): 728 to 2,140 s each on 16 vCPUs (AMD EPYC, Intel Xeon).", "r²SCAN+rVV10 force constants by finite differences in our DFT code (4 atoms): 39 s on 8 vCPUs (AMD EPYC)."]}